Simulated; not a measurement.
{"formula": "LaCuGa5", "space_group": "P4/mmm", "property": "plasma frequency and Fermi velocity", "method": {"name": "r²SCAN", "program": "The DFT code and BoltzTraP2 26.3.1", "known_error": "In our tests on 28 metals, its plasma frequencies missed the measured ones by 13% in the median and were mostly too high, most of all in the magnets Fe and FeSn, at 1.7 and 2.6 times the measured."}, "notes": ["BoltzTraP2 interpolated the bands from 2400 irreducible k-points. The sums over the Fermi surface are at 300 K, without spin–orbit coupling. The plasma frequency is Drude's, unscreened. All electrons are taken to have one mean free path λ, which isn't calculated. Correlations that make electrons heavier are left out."], "structure": {"cell": {"a": 4.409, "c": 6.98}, "sites": [["La", "1a", 0, 0, 0], ["Cu", "1b", 0, 0, 0.5], ["Ga", "1c", 0.5, 0.5, 0], ["Ga", "4i", 0, 0.5, 0.3121]], "relaxed_in": "r²SCAN", "starting_structure": "a calculated one from the Alexandria database"}, "values": {"plasma_frequency_eV": 5.83, "rms_fermi_velocity_1e5_m_per_s": 7.79, "resistivity_times_mean_free_path_1e-16_ohm_m2": 12.5, "lowest_plasma_frequency_eV": 5.16, "highest_plasma_frequency_eV": 6.14, "resistivity_times_mean_free_path_along_best_axis_1e-16_ohm_m2": 11.5, "resistivity_times_mean_free_path_along_worst_axis_1e-16_ohm_m2": 14.9}, "ground_state": {"method": "r²SCAN", "program": "dft", "energy_above_hull_meV_per_atom": 160, "magnetic_order": "none"}, "notes_on_the_results": {"notes": ["The plasma frequency is 6.14 eV in the ab plane and 5.16 along c, with a root mean square of 5.83. On their own k-mesh, these sums have 0.42 states per eV and atom at the Fermi level.", "The resistivity times λ is 11.5 × 10⁻¹⁶ Ω m² in the ab plane and 14.9 along c, with a harmonic mean of 12.5."]}, "run_times": {"this_property": ["r²SCAN single point with band energies, 2 runs (7 atoms, 384 k-points): 19 s (bands at 72 k-points) and 31 s (bands at 147 k-points) on 4 vCPUs (Intel Xeon).", "r²SCAN single point with band energies, 7 runs (7 atoms, 384 k-points): from 5 s (bands at 360 k-points) to 16 s (bands at 2,400 k-points) on 16 vCPUs, summing to 79 s.", "BoltzTraP2, band interpolation and Boltzmann transport, 5 runs (7 atoms, 4 bands): from 11 s (147 irreducible k-points) to 56 s (2,400 irreducible k-points) on 4 vCPUs (AMD EPYC), summing to 1.8 min.", "Together these used 32 vCPU-minutes."]}}